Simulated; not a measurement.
{"formula": "Np2O5", "space_group": "C2/c", "property": "a calculation that gave no result", "of": {"calculation": "an absorption spectrum", "settings": {"gap": "HSE06", "wavelength": 589, "thickness": 500}}, "method": {"name": "an absorption spectrum, for the crystal as relaxed in r²SCAN", "program": "dft"}, "notes": ["The remaining notes are on the crystal's structure and ground state.", "A measured crystal that otherwise matches it is reported with a distortion to a lower symmetry, which the calculated one lacks.", "A partly filled 5f shell has several states in r²SCAN, and a calculation can end in one that is up to 0.1 eV per atom above the lowest, with another gap and another ranking of the magnetic orders.", "The ground state's moments on neptunium are the spins alone, without the orbital moments that spin–orbit coupling brings. The real moments on neptunium, and their order, may be quite different, or they may vanish.", "With moments on an open 5f shell, the gap in r²SCAN was typically one to two thirds of HSE06's in our tests, both without spin–orbit coupling, which may narrow them.", "With spin–orbit coupling a gap in r²SCAN is usually too narrow, so it needn't be nearer the real one than the gap without.", "r²SCAN can choose the wrong magnetic order, or give one to a crystal that really has none."], "caution": "The crystal's structure or ground state is in some doubt; see the notes after the results.", "structure": {"cell": {"a": 9.348, "b": 6.625, "c": 8.14, "beta": 116.15}, "sites": [["Np", "4a", 0, 0, 0], ["Np", "4e", 0, 0.459, 0.25], ["O", "4e", 0, 0.1007, 0.25], ["O", "8f", 0.0101, 0.294, 0.9669], ["O", "8f", 0.2226, 0.4639, 0.3558]], "relaxed_in": "r²SCAN", "starting_structure": "a measured one from the Crystallography Open Database"}, "ground_state": {"method": "r²SCAN", "program": "dft", "energy_above_hull_meV_per_atom": 0, "magnetic_order": "antiferromagnetic"}, "notes_on_the_results": {"notes": ["It was stopped before it finished.", "The remaining notes are on the crystal's structure and ground state.", "The crystal's relaxation began in space group P2/c with 28 atoms in the primitive cell, and ended within 0.03 Å of the higher symmetry of space group C2/c.", "The ground state's band edges weren't searched for again with spin–orbit coupling, so its gap with that may be too wide."]}, "run_times": {"this_calculation": ["r²SCAN single point with independent-particle optics, with its SCF unconverged, 4 runs (56 atoms, 48 k-points, spin-polarised): from 30 min (1 k-point for the optics, 265 empty bands) to 62 min (376 empty bands) on 16 vCPUs (AMD EPYC), summing to 3.0 h.", "r²SCAN single point with independent-particle optics, out of memory (56 atoms, 48 k-points, 376 empty bands, spin-polarised): 4 s on 32 vCPUs (AMD EPYC).", "Together these used 49 vCPU-hours."]}}